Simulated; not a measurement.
{"formula": "TiCoZn2", "space_group": "Pmmn", "property": "Bader charges", "method": {"name": "r²SCAN, with Bader's analysis of the density", "program": "our DFT code", "known_error": "In our tests on over 100 crystals, our DFT code's and VASP's mean charges of an element differed by 0.01 e in the median, and by about 0.3 e at most, in perchlorates, where our DFT code's match a calculation with all the electrons."}, "notes": ["A Bader charge is not an oxidation state: in a salt it's usually smaller, and in an alloy it also counts how the atoms share the space.", "Our own script averages the atoms' charges, and gives any maximum of the density on a bond between two like atoms of a non-metal or metalloid to those atoms.", "Electrons between the atoms, as in an electride, count as an atom's unless the density has a maximum there.", "The remaining notes are on the crystal's structure and ground state.", "r²SCAN puts the magnetic metals Cr, Fe and Co too low in energy beside many of their compounds, so one that has been made can seem unstable, most of all where that element is among its competing phases.", "r²SCAN can give a metal moments that are too large, or that the real one lacks, and can choose the wrong order."], "values": {"mean_charges_e": {"Ti": 1.31, "Co": -0.67, "Zn": -0.32}, "mean_basin_volumes_Å3": {"Ti": 10.2, "Co": 14.7, "Zn": 14.2}}, "structure": {"origin_choice": 2, "cell": {"a": 4.247, "b": 5.413, "c": 4.631}, "sites": [["Ti", "2a", 0.25, 0.25, 0.1228], ["Co", "2b", 0.25, 0.75, 0.1618], ["Zn", "4e", 0.25, 0.5057, 0.6481]], "relaxed_in": "r²SCAN", "starting_structure": "a guess, made by putting other elements into a known structure and scaling its cell"}, "ground_state": {"method": "r²SCAN", "program": "our DFT code", "energy_above_hull_meV_per_atom": 56, "magnetic_order": "antiferromagnetic"}, "run_times": {"this_property": ["Our DFT code, r²SCAN single point with Bader charges (16 atoms, 432 k-points, spin-polarised): 43 s on 16 vCPUs (AMD EPYC)."]}}